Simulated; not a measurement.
{"formula": "Sr2CrSbO6", "space_group": "C2/m", "property": "vacancy", "of": {"defect": "Cr vacancy", "charge": 0}, "method": {"name": "r²SCAN+U (U = 1 eV on Cr) supercell, relaxed in a fixed cell", "program": "dft", "known_error": ""}, "notes": ["It is in an antiferromagnetic supercell of 80 atoms that repeats every 11.1 Å.", "With a U, the energy of elemental Cr has a shift that is fitted to measured formation enthalpies.", "In the compound the chemical potential of Cr is at most its element's, and wherever it is lower, the vacancy costs less by as much.", "Only the neutral defect was calculated, though in a crystal with a gap a charged one may cost less.", "The values leave out spin–orbit coupling.", "The remaining notes are on the crystal's structure and ground state.", "In our tests on oxides, the gap in r²SCAN with a U missed measured ones by 0.5 eV on average, and was about as often too wide as too narrow.", "r²SCAN+U can choose the wrong magnetic order, or give one to a crystal that really has none."], "structure": {"cell": {"a": 9.649, "b": 5.564, "c": 5.608, "beta": 125.55}, "sites": [["Sr", "4i", 0.2503, 0, 0.7477], ["Cr", "2a", 0, 0, 0], ["Sb", "2d", 0, 0.5, 0.5], ["O", "4i", 0.2514, 0, 0.1993], ["O", "8j", 0.0275, 0.251, 0.2793]], "relaxed_in": "r²SCAN+U (U = 1 eV on Cr)", "starting_structure": "a calculated one from the Materials Project"}, "values": {"formation_energy_with_its_atom_put_in_its_element_eV": 8.34, "element_as": "Cr's fitted energy", "change_of_net_moment_muB": 4.0}, "ground_state": {"method": "r²SCAN+U", "program": "dft", "energy_above_hull_meV_per_atom": 0, "magnetic_order": "antiferromagnetic"}, "notes_on_the_results": {"notes": ["Relaxing moves the nearest atoms: 6 O by 0.11 Å outwards.", "The crystal's gap in r²SCAN+U is 2.07 eV, and the vacancy leaves 3.0 empty states about 0.2 eV above the valence band. Further empty levels lie down to about 0.2 eV under the conduction band.", "If Cr's charge in the crystal is +3, as was assumed, its vacancy leaves three holes. A U can hold them on single atoms, so relaxations were started with them on chosen atoms, and with none chosen. In the lowest, they go partly to 2 Cr at 5.6 Å from the empty site. The moment within those atoms' spheres is 1.7 μB, against 2.4 in the crystal. Of the three starts, one ended in that state. The start on 3 Cr at 5.6 Å ended with them partly on 3 Cr at 5.6 Å, at about the same energy, and with a net moment of 2.0 μB in the cell against the lowest's 4.0. The start with none chosen ended with them partly on 3 Cr at 5.6 Å, at about the same energy. No start put a lone hole on a single anion. Other placements may be lower.", "A learned potential (PET-OMat) gave DFT its first guess, and found no other low minimum by pushing the atoms around this vacancy. Four further starting structures for DFT had a new bond between two of the vacancy's anions, or one anion moved into the empty site. Those gave no clearly lower form. Also relaxed: the same site from a starting structure with bonded anions, 0.01 eV higher (its largest move is Sr's 0.26 Å)."]}, "run_times": {"this_property": ["The learned potential PET-OMat, relaxations of a supercell with a vacancy (79 atoms, 1 defect position): 1.7 min on 16 vCPUs (AMD EPYC).", "r²SCAN+U relaxation in a fixed cell, 16 runs (9 k-points, spin-polarised): from 55 s (80 atoms, 5 steps) to 6.9 min (79 atoms, 19 steps) on 16 vCPUs (AMD EPYC), summing to 71 min.", "r²SCAN+U single point, 5 runs (spin-polarised): from 10 s (20 atoms, 36 k-points) to 88 s (79 atoms, 16 k-points) on 16 vCPUs (AMD EPYC), summing to 3.7 min.", "Together these used 20 vCPU-hours.", "Its runs, timed or not, include those on the perfect crystal, but not any shared ones behind its element's energy."]}}